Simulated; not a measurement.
{"formula": "LiNb8O10", "space_group": "I4_1/amd", "property": "orbital make-up of the electronic states", "method": {"name": "r²SCAN, with Löwdin's projections of the states", "program": "our DFT code", "known_error": "In our tests on 61 crystals, our DFT code and VASP agreed within 0.05 eV on a centre and 1 point on a share nine times in ten, but another choice of orbitals often changes a share by 10 to 60% of itself, and typically moves a centre by 0.1 eV, or by 0.3 for an early metal's d and 0.7 for a metal's p."}, "notes": ["Our DFT code projects the states on free atoms' orbitals, made orthogonal by Löwdin's method, and our own script averages over energy, so counts and shares are approximate.", "A shell's centre is the mean energy of the middle 80% of its filled states, over all its element's atoms, and its marks are the means around their 10% and 90% points. Its count includes its share of the bonds, so a formally empty shell has one too.", "What a shell has below the lowest energy that is counted, as in the 2s bands of N, O and F, is left out, so its count can be short.", "Energies are from the Fermi level, and states are counted down to −12 eV. A shell may have gaps between its marks, so its centre is a mean and needn't be a level. Weight in a distant band can pull a mark far out, and the centre too.", "Densities of states are of both spins, and are converged to about 5%, except beside narrow peaks and in dips. Those at the Fermi level are averaged over about 0.1 eV, so beside a steep edge they take in its tail.", "The rest of the states lies in shells that aren't named, such as most elements' outer s, or in no orbital, as between the atoms. Most metals' empty p shells aren't projected on, so their neighbours' counts and shares take in part of that weight."], "values": {"filled_shells": {"Nb 4d": {"electrons_per_atom": 3.4, "centre_eV": -3.16, "lower_mark_eV": -6.9, "upper_mark_eV": -0.4}, "O 2p": {"electrons_per_atom": 4.9, "centre_eV": -5.53, "lower_mark_eV": -7.0, "upper_mark_eV": -3.5}}, "states_at_the_fermi_level_per_eV_per_atom": 0.4, "mean_states_per_eV_per_atom_in_ranges_from_the_fermi_level": {"−1.5 to 0 eV": 0.45, "−0.3 to 0 eV": 0.43, "0 to 0.3 eV": 0.36, "0 to 1.5 eV": 0.28}, "shares_at_the_fermi_level_percent": {"Nb 4d": 82, "O 2p": 14, "the rest": 4}, "states_at_the_fermi_level_per_eV_per_atom_of_its_element": {"Nb 4d": 0.78, "O 2p": 0.11}}, "structure": {"origin_choice": 2, "cell": {"a": 6.058, "c": 25.636}, "sites": [["Li", "4a", 0, 0.75, 0.125], ["Nb", "16h", 0, 0.0045, 0.5761], ["Nb", "16h", 0, 0.0073, 0.2511], ["O", "8c", 0, 0, 0], ["O", "16h", 0, 0.0175, 0.1675], ["O", "16h", 0, 0.021, 0.337]], "relaxed_in": "r²SCAN", "starting_structure": "a calculated one from the Alexandria database"}, "ground_state": {"method": "r²SCAN", "program": "our DFT code", "energy_above_hull_meV_per_atom": 99, "magnetic_order": "none"}, "notes_on_the_results": {"notes": ["Within 1.5 eV of the Fermi level the density of states, per eV and atom and averaged over about 0.1 eV, is highest (0.52) at −0.55 eV. It stays above half of that from −1.73 to +0.33 eV, which reaches beyond those 1.5 eV. Within 1.5 eV of the Fermi level it is lowest (0.18) at +0.45 eV."]}, "run_times": {"this_property": ["Our DFT code, r²SCAN single point with density of states (38 atoms, 6×6×6 k-mesh, 11×11×11 k-mesh for the density of states): 2.4 min on 16 vCPUs (Intel Xeon)."]}}